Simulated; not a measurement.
{"formula": "Cr5B3", "space_group": "I4/mcm", "property": "relaxed structure and ground state", "method": {"name": "r²SCANh", "program": "dft", "in_general": "The crystal is relaxed with density functional theory in a plane-wave PAW code, using r²SCANh, a hybrid of r²SCAN with a tenth of exact exchange, with spin. DFT starts from a learned potential's guess (PET-MAD or PET-OMat) where that lies near the starting structure, and from the starting structure too where the guess goes far. A few collinear magnetic orders are tried wherever a moment survives, and the relaxation keeps the starting symmetry unless such an order lowers it. All this is at 0 K, for perfectly ordered crystals, without zero-point energy, spin–orbit coupling, a Hubbard U or long-range dispersion forces. Here r²SCAN relaxes each crystal first and searches its magnetic orders. r²SCANh then relaxes it again on a coarser k-mesh, and its energy is corrected to the usual mesh by the change that r²SCAN shows between the two. That leaves an error of about 2 meV per atom in an insulator, and up to 20 in a metal. Where both functionals give a crystal no moments and a gap of over 0.15 eV, and r²SCAN shows that the coarser mesh displaces its structure, that is corrected in the same way.", "caveats": ["In a magnetic alloy or element, r²SCANh has several states of the d orbitals, and one of lower symmetry may lie below this one. In our tests in HSE06 one did in four of eight such metals, by 0.04 to 0.21 eV per atom."]}, "notes": ["In a magnetic alloy or element, r²SCANh has several states of the d orbitals, and one of lower symmetry may lie below this one. In our tests in HSE06 one did in four of eight such metals, by 0.04 to 0.21 eV per atom.", "r²SCANh began from r²SCAN's result, and ran on a coarser k-mesh. Its energy is corrected to the usual mesh by the change that r²SCAN shows between the two, which in a metal leaves it uncertain by 5 to 20 meV per atom."], "structure": {"cell": {"a": 5.434, "c": 10.017}, "sites": [["Cr", "4c", 0, 0, 0], ["Cr", "16l", 0.1733, 0.6733, 0.1433], ["B", "4a", 0, 0, 0.25], ["B", "8h", 0.3841, 0.8841, 0]], "relaxed_in": "r²SCANh", "starting_structure": "a calculated one from the Materials Project", "before_relaxation": {"space_group": "I4/mcm", "cell": {"a": 5.41, "c": 9.864}, "sites": [["Cr", "4c", 0, 0, 0], ["Cr", "16l", 0.1711, 0.6711, 0.146], ["B", "4a", 0, 0, 0.25], ["B", "8h", 0.3819, 0.8819, 0]]}}, "values": {"volume_Å3_per_atom": 9.24, "density_g_per_cm3": 6.57, "formation_energy_eV_per_atom": -0.026, "band_gap_eV": 0.0, "magnetic_order": "ferrimagnetic", "net_spin_moment_μB_per_formula_unit": 2.85, "largest_atomic_spin_moment_μB": 1.39}, "notes_on_the_results": {"notes": ["Relaxed Cr₅B₃: space group I4/mcm, 16 atoms in the primitive cell, 9.24 Å³ per atom, 6.57 g/cm³", "Neighbours: Cr1 has 6 B (4 at 2.18 and 2 at 2.50 Å) and 8 Cr at 2.47 Å [CrB₆ octahedron, uneven bonds]. Cr2 has 5 B (2 at 2.15, 1 at 2.16 and 2 at 2.28 Å) and 11 Cr at 2.44 to 2.87 Å. B1 has 10 Cr (8 at 2.28 and 2 at 2.50 Å). B2 has 1 B at 1.78 Å and 8 Cr (4 at 2.15, 2 at 2.16 and 2 at 2.18 Å).", "Formation energy: −0.026 eV per atom, from antiferromagnetic bcc Cr (space group Im-3m) and α-rhombohedral B (space group R-3m).", "Magnetism: ferrimagnetic, with a net moment of 2.85 μB per formula unit (μ₀M = 0.449 T). Spins are parallel out to 2.44 Å, and opposed in all of the Cr1–Cr2 pairs at 2.47 Å and in none of the Cr2–Cr2 pairs at 2.66 Å. The moments within atomic spheres, whose radii are about 0.4 of each atom's shortest bond and so grow with it, are Cr1 −1.39, Cr2 1.10, B1 −0.11, B2 −0.07 μB. r²SCAN gives smaller moments or none. These came from a start with parallel high spins in r²SCANh, which ended 24 meV per atom below its run from r²SCAN's state, before any atom moved. Opposed spins of that size weren't tried, so they may lie lower.", "r²SCAN had relaxed the crystal to 9.02 Å³ per atom.", "Band gap (r²SCANh): none, so it is a metal."]}, "run_times": {"this_calculation": ["The learned potential PET-OMat, first guess at the structure, which DFT may not use (16 atoms): 9 s on 4 vCPUs (AMD EPYC).", "r²SCAN single point, 21 runs: from 6 s (16 atoms, 75 k-points, spin-polarised) to 1.7 min (32 atoms, 128 k-points, spin-polarised, light settings) on 4 vCPUs, summing to 9.5 min.", "r²SCAN single point, 8 runs (spin-polarised): from 11 s to 55 s (both of those: 32 atoms, 128 k-points, light settings) on 16 vCPUs, summing to 2.8 min.", "r²SCAN single point (16 atoms, 245 k-points, spin-polarised, light settings): 3 s on one H100 GPU.", "r²SCAN relaxation, 3 runs (16 atoms, 245 k-points, spin-polarised): from 36 s (6 steps) to 62 s (9 steps) on 16 vCPUs (AMD EPYC), summing to 2.6 min.", "r²SCAN relaxation, 3 runs (16 atoms, 245 k-points, spin-polarised): from 27 s (6 steps) to 95 s (8 steps) on 4 vCPUs, summing to 3.2 min.", "r²SCAN single point, 2 runs (16 atoms, 200 k-points, spin-polarised, light settings): 40 to 83 s each on 4 vCPUs (AMD EPYC).", "r²SCAN single point (16 atoms, 200 k-points, spin-polarised, light settings): 39 s on 16 vCPUs (Intel Xeon 6975P-C).", "r²SCANh single point, 3 runs (16 atoms, 75 k-points): from 59 s to 5.0 min (spin-polarised) on 16 vCPUs (AMD EPYC), summing to 10 min.", "r²SCANh relaxation (16 atoms, 75 k-points, spin-polarised, 8 steps): 11 min on 16 vCPUs (AMD EPYC).", "Together these used 8.3 vCPU-hours and 3 s of an H100."]}}